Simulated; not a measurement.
{"formula": "BaSn", "space_group": "I4_1/amd", "property": "plasma frequency and Fermi velocity", "method": {"name": "r²SCAN", "program": "The DFT code and BoltzTraP2 26.3.1", "known_error": "In our tests on 28 metals, its plasma frequencies missed the measured ones by 13% in the median and were mostly too high, most of all in the magnets Fe and FeSn, at 1.7 and 2.6 times the measured."}, "notes": ["BoltzTraP2 interpolated the bands from 1183 irreducible k-points. The sums over the Fermi surface are at 300 K, without spin–orbit coupling. The plasma frequency is Drude's, unscreened. All electrons are taken to have one mean free path λ, which isn't calculated. Correlations that make electrons heavier are left out."], "structure": {"origin_choice": 2, "cell": {"a": 5.044, "c": 25.319}, "sites": [["Ba", "8e", 0, 0.25, 0.0674], ["Sn", "8e", 0, 0.25, 0.2153]], "relaxed_in": "r²SCAN", "starting_structure": "a calculated one from the Alexandria database"}, "values": {"plasma_frequency_eV": 2.22, "rms_fermi_velocity_1e5_m_per_s": 5.9, "resistivity_times_mean_free_path_1e-16_ohm_m2": 60.6, "lowest_plasma_frequency_eV": 0.65, "highest_plasma_frequency_eV": 2.68, "resistivity_times_mean_free_path_along_best_axis_1e-16_ohm_m2": 41.9, "resistivity_times_mean_free_path_along_worst_axis_1e-16_ohm_m2": 595}, "ground_state": {"method": "r²SCAN", "program": "dft", "energy_above_hull_meV_per_atom": 36, "magnetic_order": "none"}, "notes_on_the_results": {"notes": ["The plasma frequency is 2.68 eV in the ab plane and 0.65 along c, with a root mean square of 2.22. On their own k-mesh, these sums have 0.22 states per eV and atom at the Fermi level.", "The resistivity times λ is 41.9 × 10⁻¹⁶ Ω m² in the ab plane and 595 along c, with a harmonic mean of 60.6.", "The remaining notes are on the crystal's structure and ground state.", "The crystal lies 36 meV per atom above another structure of this formula, a measured one (COD 2311052) in space group Cmcm."]}, "run_times": {"this_property": ["r²SCAN single point with band energies, 2 runs (8 atoms, 128 k-points): 18 s (bands at 30 k-points) and 23 s (bands at 72 k-points) on 4 vCPUs (AMD EPYC).", "r²SCAN single point with band energies, 7 runs (8 atoms, 128 k-points): from 17 s (bands at 180 k-points) to 39 s (bands at 1,183 k-points) on 16 vCPUs (AMD EPYC), summing to 2.8 min.", "BoltzTraP2, band interpolation and Boltzmann transport, 5 runs (8 atoms): from 2 s (4 bands, 72 irreducible k-points) to 10 s (5 bands, 1,183 irreducible k-points) on 4 vCPUs (Intel Xeon), summing to 23 s.", "Together these used 49 vCPU-minutes."]}}